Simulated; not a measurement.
{"film": "amorphous Si₂N₂O", "guest": "Li", "charge": "0", "method": "Plane-wave PAW DFT in our DFT code, at Γ, in fixed periodic cells with one added atom of the guest. Many starts were proposed by a learned potential, and r²SCAN found every structure here, with a cutoff of 330 eV, coarse grids and a held total spin. Energies are single points at those structures, with a free spin and the program's search for lower electronic states, in r²SCAN, r²SCAN+rVV10 and PBEsol at 570 eV, and in HSE06 and DD-PBE0 at 510 eV. (The cutoffs are smooth, and the program's warnings quote their upper ends, 10% higher.) Another method may prefer another site, spin or path than r²SCAN's. DD-PBE0 is PBE0 with 1/ε∞ of exact exchange, here 0.3. A full shell with a wide gap was tested for a magnetic state only in r²SCAN. There is no spin–orbit coupling, and no thermal or zero-point term. A cell's highest filled and lowest empty Kohn–Sham levels are given where they lie at the guest, shifted for its images, which can put them outside the gap.", "cells": "The film is modelled by 6 periodic cells, with no surface, which were chosen from 32 for a low energy, a wide gap and few dangling bonds. First the learned potential PET-MAD-S 1.6 quenched 1 from the melt at a median rate of about 60 K/ps, with springs to keep hot anions from pairing; learned NEP potentials quenched 5 from the melt at a median rate of about 4 K/ps and a chosen density, with springs against gas molecules, and the learned PET-MAD-S 1.6 annealed those. r²SCAN, in an earlier build of our DFT code, then aged each by keeping whichever of over 100 local disturbances lowered it, and r²SCAN+rVV10 relaxed it to zero stress. This record uses 3 of them.", "check_against_measurements": "This film and charge haven't been checked. In the method's main check, which it missed, singly charged ions' barriers in SiO₂ and As₂Se₃ were about a quarter too low. Six looser comparisons were from 56% too low to 31% too high, and four disputed or doubtful measurements were missed by factors of 2 to 9.", "known_errors": "Cells' barriers scatter by a median 21% of their mean. A missed chain leaves a barrier too high, and a missed site too low. Searched twice as hard from another seed, 11 barriers under 2.8 eV moved by a mean of 7% (37% at worst). Higher ones are usually too high: 11 moved by a mean of 12% (39% at worst), mostly downwards. The RPA, at r²SCAN's structures, differed from 113 full shells' barriers by a mean of 4%, and VASP's r²SCAN from 14 barriers by 1%. In cells four times as large, 9 barriers at charge +1 moved by a mean of 1.4%, and 3 other saddles weren't found again. Real films have rarer and deeper traps, and other defects, than a few small cells do.", "film_alone": {"atoms_in_a_cell": {"N": 44, "O": 22, "Si": 44}, "density_g_per_cm3": 2.84, "r²SCAN_permittivity_at_Γ_as_a_median_of_three_cells": {"static": 6.3, "optical": 3.3}, "gap_at_Γ_eV": {"r²SCAN": 3.74, "r²SCAN+rVV10": 3.68, "PBEsol": 3.19, "HSE06": 4.68, "DD-PBE0": 5.89}, "flaws_summed_over_these_cells": {"O with 3 bonds": 1, "Si with 5 bonds": 1, "N with 4 bonds": 1, "N with 2 bonds": 1}}, "definitions": "A cell's barrier is the highest top on the lowest chain of hops found that takes the guest from its lowest site to a site at least 10 Å away, and counts from the lowest site. The search, in r²SCAN, pulled the guest from the low sites in many directions, ran elastic bands between some of them, converged the saddles that mattered, and relaxed to both sides of each. The other methods were run only at the first site and r²SCAN's one or two highest tops, so they can miss their own highest. It's that atom's own barrier, with no field and no other defect. The charge is the whole cell's, and the barrier has no correction for its images. The film's strain energy is that of its atoms as they stand, with the guest taken away, over the untouched film. Its lasting change compares the last site with the first, each emptied and relaxed. Two of the film's atoms count as bonded up to 0.33 Å over their covalent radii's sum, unless both are Si, Ge, B or P and they share two or more N, O or C neighbours. A bond is listed as broken or made only if their distance also changes by over 0.5 Å, and a metal's contacts with metals, Si or Ge aren't listed.", "this_charge's_mean_energy_over_the_stablest_at_mid-gap_eV": {"r²SCAN": 0.5, "HSE06": 0.81}, "mean_barrier_eV": {"r²SCAN": 1.43, "r²SCAN+rVV10": 1.43, "PBEsol": 1.32, "HSE06": 1.46, "DD-PBE0": 1.51}, "methods_spread_percent_of_r²SCAN's": 13, "methods_agree_on_the_cells'_order": true, "rates": {"about": "log₁₀ of the rate a second of such a move, from each method's mean barrier, with an assumed prefactor of 10¹³ a second, no field, and the film and the charge unchanged. An error of 0.2 eV is 1.5 powers of ten at 400 °C.", "100 °C": {"r²SCAN": -6.3, "r²SCAN+rVV10": -6.3, "PBEsol": -4.8, "HSE06": -6.7, "DD-PBE0": -7.4, "r²SCAN's_slowest_and_fastest_cells": [-10.2, -1.3]}, "400 °C": {"r²SCAN": 2.3, "r²SCAN+rVV10": 2.3, "PBEsol": 3.1, "HSE06": 2.1, "DD-PBE0": 1.7, "r²SCAN's_slowest_and_fastest_cells": [0.2, 5.1]}}, "by_cell": {"cell 1": {"search": "148 pulls and 19 bands met 46 sites and 7 converged saddles, in 5,084 force calls, of which the last 3,827 gained little or nothing.", "barrier_eV": {"r²SCAN": 1.06, "r²SCAN+rVV10": 1.07, "PBEsol": 0.95, "HSE06": 1.22, "DD-PBE0": 1.35}, "r²SCAN": {"lowest_site": {"film's_bonds_changed": {"broken": {"Si–O": 1}, "made": {"Si–O": 1}}, "neighbours_Å": "O 1.88, O 2.00", "guest's_Bader_charge_e": 0.93, "cell's_moment_μB": 1.0, "guest's_Hirshfeld_moment_μB": 0.01, "highest_filled_level": {"over_the_film's_valence_edge_eV": 1.84, "share_on_the_guest": 0.0}, "film's_strain_energy_eV": 2.5, "atoms_within_3.6_Å_of_the_guest_xyz": "O -0.07 0.88 1.66; O -0.38 1.90 -0.50; O 0.33 -2.45 -0.71; O 1.80 0.16 -2.02; Si 0.38 2.58 0.84; N 2.01 2.04 0.95; N -2.95 -0.69 -1.20; N 3.39 -0.27 0.32; Si -1.32 2.80 -1.47; Si -0.51 1.65 2.99; Si -1.13 -3.11 -1.12; Si 3.29 0.39 -1.28; Si 3.09 0.86 1.59"}, "highest_top": {"distance_from_the_lowest_site_Å": 10.3, "film's_bonds_changed_since_then": {"broken": {"Si–O": 1}, "made": {"Si–O": 1}}, "neighbours_Å": "O 1.80, O 2.08, N 2.35, Si 2.41", "guest's_Bader_charge_e": 0.91, "cell's_moment_μB": 1.0, "film's_strain_energy_eV": 1.97, "atoms_within_3.6_Å_of_the_guest_xyz": "O 1.06 -0.14 -1.45; O -1.57 1.36 -0.19; N -1.69 -1.21 1.10; Si -2.04 0.50 1.17; N 0.62 -0.94 2.37; O -1.00 1.10 2.27; Si 2.44 -1.04 -1.16; N 2.71 -0.90 0.53; Si 0.56 0.71 2.76; N 1.84 1.38 1.82; Si 1.70 -1.95 1.47; Si 0.59 0.38 -2.94; N 0.73 -2.99 0.51; O -0.76 1.23 -2.81; Si -0.94 -1.59 2.61; N -0.76 -2.82 -2.09"}, "hops": [{"top_eV": 0.15, "neighbours_at_the_top_Å": "O 1.83, O 2.33", "next_site_eV": 0.01, "neighbours_there_Å": "O 1.80, O 2.03, N 2.28", "guest_moves_Å": 2.2, "film's_largest_move_Å": 0.4}, {"top_eV": 1.04, "neighbours_at_the_top_Å": "O 1.81, O 1.94, N 2.25, N 2.51", "next_site_eV": 0.07, "neighbours_there_Å": "O 1.93, O 1.96, N 2.13, N 2.55", "guest_moves_Å": 0.3, "film's_largest_move_Å": 1.3}, {"top_eV": 1.01, "neighbours_at_the_top_Å": "O 1.88, O 1.97, N 2.09, Si 2.80", "next_site_eV": 0.33, "neighbours_there_Å": "O 1.99, O 2.13, N 2.17, N 2.35", "guest_moves_Å": 7.0, "film's_largest_move_Å": 0.1, "lesser_sites_passed": 2}, {"top_eV": 1.06, "neighbours_at_the_top_Å": "O 1.80, O 2.08, N 2.35, Si 2.41", "next_site_eV": 0.52, "neighbours_there_Å": "N 2.02, O 2.02, N 2.10, N 2.44", "guest_moves_Å": 3.1, "film's_largest_move_Å": 0.2}], "film's_bonds_changed_at_the_end": {"broken": {"Si–O": 1}, "made": {"Si–O": 1}}, "lasting_change_in_the_film_eV": -1.31}}, "cell 2": {"search": "230 pulls and 22 bands met 56 sites and 16 converged saddles, in 8,232 force calls, of which the last 3,777 gained little or nothing.", "barrier_eV": {"r²SCAN": 1.71, "r²SCAN+rVV10": 1.72, "PBEsol": 1.6, "HSE06": 1.69, "DD-PBE0": 1.7}, "r²SCAN": {"lowest_site": {"film's_bonds_changed": {"broken": {"Si–O": 1}}, "neighbours_Å": "O 1.85, N 2.14, N 2.21, O 2.25", "guest's_Bader_charge_e": 0.91, "cell's_moment_μB": 1.0, "film's_strain_energy_eV": 2.14, "atoms_within_3.6_Å_of_the_guest_xyz": "O 0.29 -1.66 -0.76; N 2.07 0.09 -0.55; N -1.67 1.05 0.99; O -0.66 1.53 -1.51; O 1.50 0.98 1.84; Si -1.82 2.10 -0.46; Si 2.18 -1.72 -0.67; Si 2.65 1.09 0.70; Si -3.23 0.33 0.55; Si 2.59 0.69 -2.05; Si 0.24 -2.85 -1.87; Si -1.46 1.63 2.63; Si -0.18 1.50 -3.13; N 2.46 -2.44 0.88"}, "highest_top": {"distance_from_the_lowest_site_Å": 2.6, "film's_bonds_changed_since_then": "none", "neighbours_Å": "O 1.80, O 1.87, N 2.00, N 2.36", "guest's_Bader_charge_e": 0.89, "cell's_moment_μB": 1.0, "film's_strain_energy_eV": 2.51, "atoms_within_3.6_Å_of_the_guest_xyz": "O -0.79 -1.45 -0.72; O 1.18 1.43 0.24; N -1.37 1.12 0.94; N 0.79 0.20 -2.22; Si 0.11 1.98 1.42; Si 0.26 -1.49 -2.00; Si 1.76 1.36 -1.35; Si -1.33 0.16 2.38; Si -2.04 -1.82 0.29; N -1.59 -1.46 1.92; O 2.17 -1.81 0.96; N 0.16 0.96 2.86; O -3.21 -0.99 -0.44; Si -2.66 2.09 0.40; N 1.09 -2.94 -1.50"}, "hops": [{"top_eV": 1.71, "neighbours_at_the_top_Å": "O 1.80, O 1.87, N 2.00, N 2.36", "next_site_eV": 0.88, "neighbours_there_Å": "O 1.91, O 1.98, O 2.09", "guest_moves_Å": 5.9, "film's_largest_move_Å": 0.1}, {"top_eV": 1.4, "neighbours_at_the_top_Å": "O 1.91, N 1.92", "next_site_eV": 1.12, "neighbours_there_Å": "O 1.93, N 2.18, N 2.42", "guest_moves_Å": 5.8, "film's_largest_move_Å": 0.1, "lesser_sites_passed": 2}], "film's_bonds_changed_at_the_end": "none", "lasting_change_in_the_film_eV": 0.0}}, "cell 3": {"search": "170 pulls and 18 bands met 49 sites and 12 converged saddles, in 4,609 force calls, of which the last 3,832 gained little or nothing.", "barrier_eV": {"r²SCAN": 1.5, "r²SCAN+rVV10": 1.5, "PBEsol": 1.41, "HSE06": 1.47, "DD-PBE0": 1.48}, "r²SCAN": {"lowest_site": {"film's_bonds_changed": {"broken": {"Si–N": 2, "Si–O": 1}, "made": {"Si–N": 2, "Si–O": 1}}, "neighbours_Å": "N 1.95, N 2.19, N 2.35", "guest's_Bader_charge_e": 0.91, "cell's_moment_μB": 1.0, "film's_strain_energy_eV": 2.56, "atoms_within_3.6_Å_of_the_guest_xyz": "N 0.84 1.68 -0.52; N -0.89 0.59 1.91; N 0.98 -1.21 -1.75; N -2.76 0.12 -0.26; Si -2.52 0.49 1.43; N -1.14 0.82 -2.58; Si 2.46 1.61 -0.15; Si -0.03 2.98 -0.02; N 0.53 -1.88 2.31; Si -2.33 1.35 -1.43; Si 0.32 -0.11 -3.04; Si 2.64 -1.16 -1.09; Si -0.12 -0.48 3.09; O 2.66 1.06 1.42; N -1.72 2.76 -0.51; N 2.77 -1.72 0.61; Si 1.54 -2.81 1.26; Si -0.22 1.98 2.82; N 3.14 0.50 -1.37"}, "highest_top": {"distance_from_the_lowest_site_Å": 5.1, "film's_bonds_changed_since_then": "none", "neighbours_Å": "O 1.76, O 1.82, N 2.26, Si 2.43, N 2.51", "guest's_Bader_charge_e": 0.89, "cell's_moment_μB": 1.0, "film's_strain_energy_eV": 3.13, "atoms_within_3.6_Å_of_the_guest_xyz": "O 0.41 -0.28 1.69; O 1.58 -0.14 -0.88; N -1.59 -1.28 -0.97; Si -1.26 0.17 -2.07; N -2.10 1.07 -0.85; Si -0.92 0.42 2.39; O -0.96 1.86 1.73; Si 1.68 1.19 -1.89; Si -2.80 -0.35 -0.12; N 0.09 1.14 -2.63; Si 2.52 -1.46 -0.61; N -2.47 -0.46 1.73; Si 1.81 -0.88 2.31; N 2.43 -1.91 1.07; N 2.02 2.47 -0.77; Si -1.62 -3.03 -0.68; O -0.07 -3.49 -0.68"}, "hops": [{"top_eV": 1.11, "neighbours_at_the_top_Å": "N 2.07, O 2.16, N 2.28, N 2.30, O 2.31, Si 2.47, N 2.52", "next_site_eV": 0.61, "neighbours_there_Å": "O 1.95, O 2.06, N 2.13, N 2.23", "guest_moves_Å": 5.5, "film's_largest_move_Å": 0.1}, {"top_eV": 1.5, "neighbours_at_the_top_Å": "O 1.76, O 1.82, N 2.26, Si 2.43, N 2.51", "next_site_eV": 0.05, "neighbours_there_Å": "O 1.93, O 2.04, O 2.14, N 2.25", "guest_moves_Å": 6.0, "film's_largest_move_Å": 0.1, "lesser_sites_passed": 1}, {"top_eV": 1.05, "neighbours_at_the_top_Å": "O 1.79, N 2.06, N 2.10, N 2.44", "next_site_eV": 1.0, "neighbours_there_Å": "O 1.78, N 1.96, N 1.99, N 2.29, N 2.59", "guest_moves_Å": 2.7, "film's_largest_move_Å": 0.2}], "film's_bonds_changed_at_the_end": "none", "lasting_change_in_the_film_eV": 0.0}}}, "doubts": ["Some of these results are doubtful; see the notes after them."], "notes_on_the_results": {"doubts": ["At the highest top in cell 1, in r²SCAN, r²SCAN+rVV10, PBEsol and HSE06, an electron lies in the film, away from the guest.", "At the highest top in cell 1, in DD-PBE0, much of the spin lies in the film, away from the guest.", "At the lowest site in cell 2, the program questions the state or energy in r²SCAN, r²SCAN+rVV10 and PBEsol (unconfirmed_state).", "At the highest top in cell 2, in r²SCAN, r²SCAN+rVV10, PBEsol, HSE06 and DD-PBE0, much of the spin lies in the film, away from the guest.", "At the lowest site in cell 2, the guest binds to or undoes a flaw of the cell's own (O with 3 bonds), which may hold some of the charge, and may be rarer in a real film.", "At the lowest site in cell 3, in r²SCAN, r²SCAN+rVV10, PBEsol, HSE06 and DD-PBE0, much of the spin lies in the film, away from the guest.", "At the highest top in cell 3, in r²SCAN, r²SCAN+rVV10, PBEsol, HSE06 and DD-PBE0, much of the spin lies in the film, away from the guest.", "At the lowest site in cell 3, the guest binds to or undoes a flaw of the cell's own (N with 2 bonds), which may hold some of the charge, and may be rarer in a real film."]}, "run_times": ["further relaxations at one charge, in r²SCAN at the searches' cutoff, in our DFT code, 3 runs (111 atoms): 77 to 82 s each on one H200.", "a stretch of the search for hops, in r²SCAN at the searches' cutoff, in our DFT code, 3 runs (111 atoms): 797 to 1,336 s each on one H200.", "single points in r²SCAN, with the search for lower states, in our DFT code, 9 runs (110 to 111 atoms): 47 to 556 s each on 8 vCPUs (AMD EPYC).", "single points in r²SCAN, then r²SCAN+rVV10, then PBEsol, with the search for lower states, in our DFT code, 7 runs (111 atoms): 144 to 397 s each on 8 vCPUs (AMD EPYC, Intel Xeon).", "single points in HSE06, then DD-PBE0, with the search for lower states, in our DFT code, 7 runs (111 atoms): 22 to 50 s each on one H200.", "relaxations of the film with the guest taken out, in r²SCAN at the searches' cutoff, in our DFT code, 3 runs (110 atoms): 138 to 274 s each on 4 vCPUs (Intel Xeon).", "bands that could complete a lower chain, in r²SCAN at the searches' cutoff, in our DFT code, 2 runs (111 atoms): 23 to 59 s each on one H100."]}